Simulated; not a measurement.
{"formula": "Fe3Co4", "space_group": "R-3m", "property": "core-level shift in X-ray photoemission", "of": {"line": "Co 2p", "reference": "CoTe₂, in space group 164"}, "method": {"name": "r²SCAN without spin–orbit coupling, with a core electron lifted to the Fermi level on one atom in a supercell of 56 atoms, and the valence electrons relaxed (ΔSCF). Our own script subtracts the reference crystal's result", "program": "VASP 6.6.1", "known_error": "Our only tests on magnets were ten lines of Fe, Co, Ni, NiO, Co₃Sn₂S₂, CuBi₂O₄ and VN (to which r²SCAN gives moments), of which divalent Cu's lay 1.5 eV below the measured one, and the others from 0.7 below to 0.4 above, while in ionic oxides without moments most lines were about 1 eV too high."}, "notes": ["The sites of Co are numbered as the structure lists them, and a value without a site is the mean over its atoms.", "A positive shift is a higher binding energy than the reference's. The initial-state part is from the level's depth in the ground state, and the screening part is positive where the hole is screened less well than in the reference. Satellites, vibrations and surfaces are left out.", "The level's depth is from the crystal's own cell, and the screening part from two runs of the supercell with the same settings, with the hole and without. There the hole's atom is a species of its own, and the others may have softer PAW files.", "The reference was calculated at its structure as relaxed in r²SCAN+rVV10.", "The remaining notes are on the crystal's structure and ground state.", "r²SCAN puts the magnetic metals Cr, Fe and Co too low in energy beside many of their compounds, so one that has been made can seem unstable, most of all where that element is among its competing phases.", "r²SCAN can give a metal moments that are too large, or that the real one lacks, and can choose the wrong order."], "caution": "The crystal's structure or ground state is in some doubt; see the notes after the results.", "structure": {"cell": {"a": 4, "c": 17.171}, "sites": [["Fe", "3a", 0, 0, 0], ["Fe", "6c", 0, 0, 0.428], ["Co", "6c", 0, 0, 0.1418], ["Co", "6c", 0, 0, 0.2858]], "relaxed_in": "r²SCAN", "starting_structure": "a calculated one from the Alexandria database"}, "values": {"binding_energy_from_the_fermi_level_eV": 778.85, "binding_energy_shift_eV": 0.79, "initial_state_part_eV": 1.04, "screening_part_eV": -0.26, "binding_energy_from_the_fermi_level_by_site_eV": {"Co1": 778.77, "Co2": 778.92}, "binding_energy_shift_by_site_eV": {"Co1": 0.71, "Co2": 0.86}, "initial_state_part_by_site_eV": {"Co1": 1.11, "Co2": 0.98}, "screening_part_by_site_eV": {"Co1": -0.4, "Co2": -0.12}, "counted_from": "the Fermi level", "reference_counted_from": "the Fermi level"}, "ground_state": {"method": "r²SCAN", "program": "our DFT code", "energy_above_hull_meV_per_atom": 21, "magnetic_order": "ferromagnetic"}, "notes_on_the_results": {"notes": ["The spins were started in the crystal's ferromagnetic order. The reference, CoTe₂, is calculated with no moments allowed, so any shift includes what the moments themselves do. The calculated moment on Co, if it is real, would split the line into a multiplet. That is left out, since the level is averaged over both spins, so a spectrum's tallest peak may lie elsewhere. The hole changes its atom's valence moment from 2.0 to 0.8 μB at Co1 and from 2.0 to 0.8 μB at Co2. A real line then has satellites, and this is the energy of its best screened part.", "The remaining notes are on the crystal's structure and ground state.", "Another structure of this formula, one from Alexandria in space group I4/mmm, lies 21 meV per atom below the crystal."]}, "run_times": {"this_property": ["VASP, r²SCAN ground state with its core levels, 2 runs: 1.9 min (3 atoms, 3,600 k-points) and 6.2 min (7 atoms, 1,323 k-points, spin-polarised) on 16 vCPUs (AMD EPYC).", "VASP, r²SCAN ΔSCF core-level binding energy from a ground state and a core-hole run, 3 runs: from 18 min (54 atoms, 25 k-points) to 40 min (56 atoms, 49 k-points, spin-polarised) on 16 vCPUs (AMD EPYC), summing to 92 min.", "Together these used 27 vCPU-hours.", "Its runs, timed or not, include those on its reference."]}}